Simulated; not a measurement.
{"material": "amorphous SiO₂/largely crystalline HfO₂ with an oxide layer of In, at 10.9×10¹⁴ cations/cm²", "family": "thinner and thicker dipole layers between amorphous silica and largely crystalline hafnia", "design": {"dopant": "In", "codopant": null, "share": 50, "cations": 12}, "added_cations_1e14_per_cm2": {"In": 10.88}, "method": "Learned potentials made this structure. NEP89 quenched the two films, and PET-MAD relaxed them, and then, with every mass set to 25 u, melted the middle of the stack at 5000 K, held it at 3200 K for 4.5 ps, cooled it to 1400 K in 9 ps and then to 100 K, and relaxed it. r²SCAN at 500 eV (PAW, Γ point, dipole correction) then relaxed it for up to 12 steps, towards 0.12 eV/Å. Atoms tagged 0 stayed where the potentials put them, and those tagged 2 moved as one body. The undoped stacks' and crystalline oxides' values were calculated beforehand in the DFT code, with the same PAW files. A threshold shift is the vacuum step of a blank, which is the same stack with a layer of HfO₂, less this stack's. The blank's layer has as many cations as this one. What HSE06 adds to the blank is taken from a blank with eight. No cell was tested for whether bonds still join the silica to the hafnia.", "check_against_measurements": "At this dose the method failed its check. With La, Al and Y, mean shifts from the blank were 0.37 V off, where predicting no shift gives 0.29, though the three came out in the measured order. From the stack with no layer, which wasn't the check's zero, they were 0.20 V off. The measured values were interpolated or scaled from other doses, and the other elements and quantities are unchecked at this one. No measured shift was compared for In.", "limits": "There is no silicon channel, gate metal or fixed charge, and the layer was put at the interface by hand. The potentials have no explicit long-range electrostatics. PET-MAD's energies favour large dipoles more than r²SCAN's do, so it probably exaggerates differences between layers. The slab's free faces can set its gap. The melt's height is fixed by an assumed volume for each oxide, which the added thickness mostly repeats.", "note": "This is one small glass. Its step scatters from glass to glass by 0.6 to 1.2 V, depending on the layer, so only the mean of many is a prediction. A state's shares are as the DFT code divides it among the atoms, and another division would give other shares.", "zero_of_the_shifts": "The blank only adds HfO₂ to HfO₂, which should shift nothing, yet its vacuum step lies 0.41 ± 0.05 V from that of the stack with no layer, for an unknown cause. So the zero of these shifts is unsure by about that much, and those from the blank were mostly more negative than the measured ones. This layer's mean shift is negative from the blank and positive from the stack with no layer, so the calculation doesn't show which way it moves a threshold.", "threshold_shift_of_all_cells_V": {"mean": -0.212, "standard_error": 0.07, "cells": 126, "mean_from_the_stack_with_no_layer": 0.197}, "r2SCAN": {"vacuum_step_hafnia_less_silica_eV": -0.258, "slab_gap_eV": 2.167, "highest_filled_state_shares": {"Si": 0.0, "O": 0.96, "Hf": 0.04, "In": 0.0}, "lowest_empty_state_shares": {"Si": 0.04, "O": 0.53, "Hf": 0.01, "In": 0.41}, "threshold_shift_V": -1.258, "largest_force_left_eV_per_angstrom": 0.157, "dopants": {"In": {"effective_coordination_number": 5.08, "oxygen_bond_angstrom": 2.154, "share_of_its_oxygens_on_Si": 0.36, "share_of_its_oxygens_on_Hf": 0.67}}, "Si_O_Si_bridges": 40, "oxygens_on_one_Si": 16, "O_O_bonds": 0}, "structure_from_the_learned_potentials": {"cell_angstrom": [10.5, 10.5, 30.0], "elements": "Si Si O O O Si O Si Si O O Si O O Si O O O O O O Si O O Si Si Si Si O O O Si O O O O Si O Si O O O O O Si O O O Si O O Si O Si O O Si O O O Si O Si O O O O O Si O Si O Hf O Hf O O O O O O O O O Hf Hf Hf Hf O O O O O O O Hf Hf Hf O O O O O Hf Hf O O O O Hf O Hf O O O Hf O Hf Hf O Hf O O Hf O O O O Hf Hf Hf O Hf O O O O O Hf O Hf O O O In In O In In O O In In O O O O O O In O O O O O In In O O In O O In In", "tags": "110100111011100001001011010000100110001000000011011111000101111100111011111111111121212121222112112221222221222212122122121212212121112121111222111111111111111111111111111111", "positions_angstrom": [[5.985, 10.032, 15.435], [5.717, 7.534, 9.344], [6.332, 1.3, 5.068], [3.919, 4.659, 11.886], [5.314, 8.679, 8.276], [4.929, 1.329, 5.922], [2.231, 1.404, 10.042], [7.703, 3.673, 10.366], [8.908, 0.987, 11.455], [9.841, 3.925, 6.795], [6.146, 4.085, 10.528], [6.365, 4.571, 13.896], [5.846, 2.88, 17.184], [1.359, 10.039, 5.315], [8.41, 9.022, 7.262], [3.289, 8.158, 5.495], [5.456, 6.79, 6.291], [9.512, 5.613, 13.451], [3.045, 9.826, 7.508], [9.927, 9.384, 6.833], [4.552, 6.566, 9.83], [8.284, 3.799, 7.257], [0.936, 3.233, 11.461], [7.348, 0.661, 18.686], [10.483, 0.13, 5.96], [1.469, 5.459, 17.04], [7.74, 1.018, 5.842], [6.879, 6.454, 6.986], [4.402, 2.863, 6.002], [0.426, 1.409, 6.83], [10.221, 1.057, 10.513], [3.821, 6.833, 6.274], [3.861, 0.31, 5.232], [5.151, 5.363, 14.607], [3.227, 0.16, 12.224], [8.003, 7.577, 6.657], [0.567, 2.962, 7.221], [3.082, 6.84, 7.752], [0.841, 2.207, 10.244], [7.867, 2.301, 6.829], [8.279, 9.181, 8.854], [9.19, 0.723, 5.089], [6.716, 6.516, 8.605], [3.444, 5.372, 5.648], [4.472, 10.071, 8.281], [1.948, 3.514, 6.647], [7.182, 0.556, 15.711], [4.308, 10.392, 9.848], [2.856, 9.693, 5.877], [3.58, 8.205, 14.647], [7.904, 2.149, 10.88], [3.413, 5.807, 8.956], [6.429, 8.269, 10.594], [8.479, 5.965, 12.205], [8.104, 3.951, 8.849], [0.556, 2.949, 8.839], [3.469, 4.04, 6.597], [5.843, 3.336, 13.006], [7.447, 10.14, 6.624], [5.988, 9.239, 13.936], [5.057, 3.564, 11.606], [4.487, 2.174, 11.102], [2.828, 5.84, 11.719], [4.593, 0.295, 15.691], [3.98, 4.497, 8.102], [5.157, 0.792, 7.455], [2.304, 5.628, 10.145], [8.274, 9.997, 11.301], [3.527, 0.922, 10.838], [7.414, 4.981, 6.561], [8.022, 8.668, 10.461], [8.688, 7.363, 11.31], [7.665, 6.945, 20.864], [0.938, 9.287, 14.657], [7.617, 1.773, 20.706], [0.412, 5.586, 15.772], [2.573, 6.452, 16.387], [7.409, 8.141, 19.229], [9.347, 0.497, 20.37], [4.23, 0.379, 19.037], [3.859, 5.572, 19.04], [9.36, 2.837, 21.276], [2.381, 9.774, 24.923], [5.864, 8.016, 21.355], [2.379, 3.089, 23.398], [8.899, 5.129, 15.715], [5.878, 8.338, 23.403], [7.66, 1.913, 17.184], [4.129, 6.935, 22.918], [5.839, 2.911, 21.267], [9.38, 9.77, 24.928], [7.629, 9.457, 23.111], [2.378, 1.713, 24.87], [9.359, 8.074, 21.353], [5.861, 6.08, 17.48], [4.131, 0.424, 24.495], [2.447, 9.517, 19.513], [7.694, 7.528, 17.302], [2.38, 6.964, 24.873], [0.629, 9.457, 23.108], [0.632, 6.936, 22.917], [2.339, 1.322, 16.456], [0.629, 4.207, 23.105], [5.879, 3.09, 23.398], [7.63, 0.423, 24.496], [2.377, 4.522, 24.924], [7.628, 6.937, 22.917], [2.216, 5.66, 20.938], [4.128, 1.686, 22.914], [7.63, 5.673, 24.497], [0.632, 1.685, 22.912], [9.38, 3.089, 23.397], [6.108, 5.633, 20.353], [5.881, 4.518, 24.927], [0.566, 3.046, 19.228], [4.129, 5.673, 24.499], [7.631, 1.685, 22.913], [4.146, 6.764, 20.817], [0.63, 5.673, 24.496], [9.38, 6.96, 24.871], [0.605, 1.547, 20.716], [4.13, 4.208, 23.11], [8.607, 5.784, 17.636], [9.38, 8.339, 23.402], [9.178, 8.694, 17.109], [4.133, 9.46, 23.106], [9.38, 1.709, 24.866], [1.081, 0.499, 18.919], [2.381, 8.34, 23.401], [4.216, 1.624, 20.805], [0.63, 0.424, 24.494], [2.48, 8.137, 21.209], [2.322, 4.218, 19.555], [5.979, 0.474, 21.051], [5.879, 9.767, 24.932], [9.343, 5.764, 20.467], [9.38, 4.52, 24.925], [2.388, 2.938, 21.186], [5.673, 4.46, 18.737], [9.179, 3.421, 17.031], [0.549, 6.99, 20.721], [5.881, 1.708, 24.865], [7.63, 4.208, 23.108], [5.877, 6.959, 24.873], [1.709, 7.153, 14.485], [0.391, 3.93, 13.235], [6.974, 5.84, 12.894], [9.352, 4.303, 19.062], [5.835, 7.24, 14.696], [0.681, 8.447, 19.395], [3.303, 7.34, 12.031], [5.948, 9.576, 19.607], [2.62, 9.898, 15.75], [2.46, 0.425, 21.013], [7.496, 3.27, 19.147], [4.298, 8.205, 19.398], [6.013, 8.67, 16.444], [2.102, 3.974, 17.265], [7.522, 3.979, 14.852], [0.66, 2.373, 17.009], [8.644, 4.681, 11.231], [1.716, 5.637, 12.962], [9.654, 0.883, 16.759], [7.798, 6.785, 15.367], [2.828, 8.941, 17.522], [10.081, 0.549, 14.7], [9.752, 9.928, 18.588], [0.936, 5.717, 18.575], [0.289, 2.644, 14.818], [4.14, 1.704, 17.343], [9.206, 1.204, 13.01], [4.056, 3.046, 19.159], [4.124, 7.277, 17.502], [4.148, 9.005, 12.771]]}, "structure_after_r2SCAN": {"cell_angstrom": [10.5, 10.5, 30.0], "elements": "Si Si O O O Si O Si Si O O Si O O Si O O O O O O Si O O Si Si Si Si O O O Si O O O O Si O Si O O O O O Si O O O Si O O Si O Si O O Si O O O Si O Si O O O O O Si O Si O Hf O Hf O O O O O O O O O Hf Hf Hf Hf O O O O O O O Hf Hf Hf O O O O O Hf Hf O O O O Hf O Hf O O O Hf O Hf Hf O Hf O O Hf O O O O Hf Hf Hf O Hf O O O O O Hf O Hf O O O In In O In In O O In In O O O O O O In O O O O O In In O O In O O In In", "tags": "110100111011100001001011010000100110001000000011011111000101111100111011111111111121212121222112112221222221222212122122121212212121112121111222111111111111111111111111111111", "positions_angstrom": [[6.284, 10.862, 14.899], [5.735, 7.542, 9.344], [6.332, 1.3, 5.068], [3.999, 4.894, 11.843], [5.314, 8.679, 8.276], [4.929, 1.329, 5.922], [2.276, 1.428, 10.015], [7.754, 3.73, 10.38], [8.947, 1.057, 11.477], [9.841, 3.925, 6.795], [6.218, 4.194, 10.548], [6.432, 4.982, 13.785], [5.995, 3.899, 16.687], [1.359, 10.039, 5.315], [8.41, 9.022, 7.262], [3.289, 8.158, 5.495], [5.456, 6.79, 6.291], [9.628, 5.929, 13.206], [3.045, 9.826, 7.508], [9.927, 9.384, 6.833], [4.577, 6.571, 9.821], [8.284, 3.799, 7.257], [1.068, 3.301, 11.41], [7.456, 1.811, 18.192], [10.483, 0.13, 5.96], [1.646, 6.351, 16.573], [7.74, 1.018, 5.842], [6.879, 6.454, 6.986], [4.402, 2.863, 6.002], [0.426, 1.409, 6.83], [10.256, 1.11, 10.523], [3.821, 6.833, 6.274], [3.861, 0.31, 5.232], [5.25, 5.869, 14.387], [3.433, 0.311, 12.242], [8.003, 7.577, 6.657], [0.567, 2.962, 7.221], [3.082, 6.84, 7.752], [0.887, 2.242, 10.248], [7.867, 2.301, 6.829], [8.279, 9.181, 8.854], [9.19, 0.723, 5.089], [6.716, 6.516, 8.605], [3.444, 5.372, 5.648], [4.472, 10.071, 8.281], [1.948, 3.514, 6.647], [7.445, 1.442, 15.24], [4.377, 10.483, 9.858], [2.856, 9.693, 5.877], [4.051, 8.789, 14.296], [7.937, 2.225, 10.915], [3.425, 5.816, 8.944], [6.39, 8.356, 10.611], [8.556, 6.112, 11.999], [8.104, 3.951, 8.849], [0.556, 2.949, 8.839], [3.469, 4.04, 6.597], [5.885, 3.629, 13.063], [7.447, 10.14, 6.624], [6.357, 9.875, 13.545], [5.109, 3.756, 11.64], [4.487, 2.387, 11.097], [2.954, 6.111, 11.637], [4.892, 1.172, 15.038], [3.98, 4.497, 8.102], [5.157, 0.792, 7.455], [2.317, 5.769, 10.125], [8.238, 10.108, 11.239], [3.59, 1.082, 10.84], [7.414, 4.981, 6.561], [8.023, 8.777, 10.429], [8.753, 7.462, 11.071], [7.932, 8.137, 20.282], [1.259, 9.857, 14.234], [7.783, 2.905, 20.127], [0.569, 6.463, 15.353], [2.775, 7.316, 15.949], [7.873, 9.405, 18.614], [9.543, 1.633, 19.893], [4.406, 1.484, 18.448], [4.105, 6.678, 18.513], [9.537, 4.048, 20.654], [2.61, 10.998, 24.322], [6.131, 9.222, 20.723], [2.608, 4.314, 22.797], [9.107, 5.966, 15.333], [6.107, 9.563, 22.802], [7.882, 2.99, 16.594], [4.358, 8.16, 22.316], [6.051, 4.116, 20.63], [9.61, 10.995, 24.327], [7.858, 10.682, 22.51], [2.607, 2.938, 24.269], [9.618, 9.285, 20.743], [6.035, 7.172, 16.833], [4.36, 1.649, 23.894], [2.657, 10.66, 18.852], [7.99, 8.558, 16.727], [2.608, 8.189, 24.272], [0.858, 10.682, 22.506], [0.861, 8.161, 22.315], [2.616, 2.248, 15.791], [0.858, 5.432, 22.504], [6.108, 4.315, 22.797], [7.859, 1.648, 23.895], [2.606, 5.747, 24.323], [7.857, 8.162, 22.316], [2.472, 6.817, 20.404], [4.357, 2.911, 22.313], [7.859, 6.898, 23.895], [0.861, 2.91, 22.311], [9.609, 4.314, 22.796], [6.404, 6.843, 19.696], [6.11, 5.743, 24.326], [0.838, 4.115, 18.773], [4.358, 6.898, 23.897], [7.86, 2.91, 22.312], [4.377, 7.937, 20.233], [0.859, 6.898, 23.894], [9.609, 8.185, 24.269], [0.822, 2.637, 20.176], [4.359, 5.432, 22.508], [8.797, 6.812, 17.207], [9.609, 9.564, 22.801], [9.456, 9.764, 16.279], [4.362, 10.685, 22.505], [9.608, 2.934, 24.265], [1.258, 1.594, 18.325], [2.61, 9.565, 22.799], [4.421, 2.744, 20.227], [0.859, 1.649, 23.893], [2.709, 9.313, 20.565], [2.571, 5.311, 19.054], [6.151, 1.617, 20.498], [6.108, 10.992, 24.331], [9.584, 6.932, 19.956], [9.609, 5.745, 24.324], [2.636, 4.077, 20.664], [5.881, 5.49, 18.23], [9.498, 4.398, 16.637], [0.799, 8.114, 20.153], [6.11, 2.932, 24.264], [7.859, 5.432, 22.507], [6.106, 8.184, 24.272], [2.071, 7.886, 14.006], [0.58, 4.282, 13.076], [7.06, 6.052, 12.636], [9.592, 5.331, 18.683], [5.946, 7.771, 14.637], [0.873, 9.526, 18.749], [3.41, 7.657, 11.922], [6.176, 10.727, 18.979], [2.949, 10.844, 14.938], [2.661, 1.557, 20.407], [7.697, 4.378, 18.552], [4.542, 9.346, 18.794], [6.294, 9.664, 16.08], [2.275, 4.873, 16.796], [7.678, 4.581, 14.763], [0.916, 3.128, 16.631], [8.762, 4.754, 11.14], [1.834, 6.007, 12.833], [9.704, 1.828, 16.629], [8.018, 7.626, 14.857], [3.015, 10.048, 16.872], [10.007, 0.764, 14.793], [9.806, 10.874, 18.208], [1.144, 6.72, 18.092], [0.304, 2.99, 14.561], [4.37, 2.68, 16.68], [9.243, 1.21, 13.005], [4.276, 4.151, 18.632], [4.245, 8.373, 16.965], [4.729, 9.248, 12.305]]}, "run_times": ["melt and quench of 2 cells with the learned potential PET-MAD, 64 runs (174 atoms): 3,226 to 5,689 s each on 4 vCPUs (AMD EPYC, Intel Xeon).", "r²SCAN relaxation, 127 runs (174 atoms): 132 to 1,174 s each on 16 vCPUs (AMD EPYC, Intel Xeon).", "HSE06 single point, 4 runs (174 atoms): 539 to 1,012 s each on 16 vCPUs (AMD EPYC, Intel Xeon)."]}